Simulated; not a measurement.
{"material": "HfO2 with In on 12.5% of the cation sites and Ta on 12.5% of the cation sites, stress-free", "series": ["Fluorite oxides with 4 In on cation sites and 4 Ta on cation sites, in a cell of 32 formula units, stress-free: the host changes", "HfO2 with 4 X on cation sites and 4 Ta on cation sites, in a cell of 32 formula units, stress-free: the element X changes", "HfO2 with n In on cation sites and n Ta on cation sites, in a cell of 32 formula units, stress-free: the number n changes"], "method": "Plane-wave PAW DFT in our DFT code, with static nuclei, in a neutral periodic cell of 32 formula units, Hf24In4Ta4O64. Structures were searched with the learned potential PET-MAD, which also proposed the steps, and relaxed on r²SCAN+rVV10's forces at the k-point (¼, ¼, ¼). Values in r²SCAN, PBEsol and LDA are each relaxed again in that functional, on its own lattice, and HSE06's are single points on the r²SCAN+rVV10 structures. Energies, gaps and charges are taken on four k-points that include Γ, after a search for lower electronic states, which also tries spin in the main method, and in the others if the gap is narrow. A gap is between the last filled and the first empty level there, a defect's included. The smooth cutoff is centred at 570 eV, or 510 eV in HSE06. The cell's edges are free and its angles held, but for the monoclinic phase's own. The polar phase's long axis is a, its polar and spacer layers alternate along b, and its polar axis is c. Space groups are those of the pure oxides. Each phase was tested for a plateau by relaxing its atoms further, towards 0.001 eV/Å, and then its cell if they moved, and any fall of over 0.5 meV per formula unit was kept. The cations are in one fixed quasi-random arrangement. Coordinations are Hoppe's effective ones, with their weighted bond lengths. The search for the tetragonal phase leans against forms in which Hf and Zr lose their eighth bond, and of two searches for a sevenfold phase, one that keeps it whole is preferred to one that half collapses. Two cells' levels are lined up by the mean electrostatic potential at their O atoms. There is no vibrational, surface or interface energy.", "known_errors": ["The checks against measurements give mean differences, for r²SCAN+rVV10 unless another method is named. Our marks were set beforehand. A value's is in brackets, and changes between compositions or stresses have to be within 50% of their size, with 80% going the right way.", "The polar phase's lattice constants, against measured ones of HfO2 with Ce, Y or Zr and of ZrO2: 0.6% off on 16 values (mark 1%). This met our marks.", "The HSE06 gap, against a film of Hf0.5Zr0.5O2: 6% too high on 1 value (mark 10%). This met our marks.", "The tetragonal phase's energy over the monoclinic's at 0 K, against the heats of that change in hot HfO2 and ZrO2: 28% too high on 2 values (mark 30%); the change is 98% off. This missed our marks.", "Whether the dopants with which one lab found a high remanent polarisation (Y, La, Sr, Ba, Nd, Sm and Er) favour polar over monoclinic HfO2, at 6.25%, more than those with a low one (Al, Ga, In, Mg, Co and Ni): 42 of 42 pairs go the right way. This met our marks. The order within either group wasn't tested.", "Which way HfO2's phases move with more Y, Sr, Ba, Mg or Ce, against experiment: 5 of 6 go the right way. This met our marks. The wrong one is Mg's.", "Other dopants weren't checked, nor the effects of vacancies or strain.", "VASP's r²SCAN+rVV10 differs by 6% on 23 energies (of 36 meV per formula unit on average).", "In undoped crystals, on 33 energies (of 47 meV per formula unit on average), the differences from the RPA are 6% for r²SCAN+rVV10, 33% for r²SCAN, 13% for PBEsol, 35% for LDA and 50% for HSE06.", "A doped cell's stress-free phases are searched twice, the second time harder. So a lower form may remain.", "Another quasi-random arrangement of the dopants changed 84 energies between phases by 24% on average, and 28 meV per formula unit at most."], "doubts": ["Some of these results are doubtful; see the notes after them."], "energy_over_the_polar_phase_meV_per_formula_unit": {"monoclinic (P2₁/c)": {"r²SCAN+rVV10": -31.1, "r²SCAN": -47.6, "PBEsol": -47.1, "LDA": -36.4, "HSE06": -55.9, "methods_agree_on_the_sign": "yes"}, "antipolar orthorhombic (Pbca)": {"r²SCAN+rVV10": -17.6, "r²SCAN": -12.6, "PBEsol": -14.3, "LDA": -17.0, "HSE06": -9.5, "methods_agree_on_the_sign": "yes"}, "tetragonal (P4₂/nmc)": {"r²SCAN+rVV10": 60.9, "r²SCAN": 54.4, "PBEsol": 53.5, "LDA": 57.2, "HSE06": 49.6, "methods_agree_on_the_sign": "yes"}, "non-polar orthorhombic (Pbcn)": {"r²SCAN+rVV10": 23.2, "r²SCAN": -21.4, "PBEsol": 21.2, "LDA": 78.3, "HSE06": -48.5, "methods_agree_on_the_sign": "no"}}, "lowest_of_these": {"r²SCAN+rVV10": "monoclinic", "r²SCAN": "monoclinic", "PBEsol": "monoclinic", "LDA": "monoclinic", "HSE06": "monoclinic"}, "r²SCAN+rVV10_over_the_polar_phase_in_two_other_quasi_random_arrangements_searched_once_meV_per_formula_unit": [{"monoclinic": -37.3, "antipolar": -21.0, "tetragonal": 63.2, "Pbcn": 17.3}, {"monoclinic": -38.0, "antipolar": -19.9, "tetragonal": 59.1, "Pbcn": 12.6}], "changes": {"from": "HfO2, stress-free", "the monoclinic (P2₁/c) phase's energy over the polar phase's, in meV per formula unit": {"r²SCAN+rVV10": 13.1, "r²SCAN": 14.1, "PBEsol": 13.7, "LDA": 13.2, "HSE06": 13.4, "methods_agree_on_the_sign": "yes"}, "the antipolar orthorhombic (Pbca) phase's energy over the polar phase's, in meV per formula unit": {"r²SCAN+rVV10": 2.2, "r²SCAN": 3.4, "PBEsol": 2.4, "LDA": 1.6, "HSE06": 3.9, "methods_agree_on_the_sign": "too close to tell"}, "the tetragonal (P4₂/nmc) phase's energy over the polar phase's, in meV per formula unit": {"r²SCAN+rVV10": -20.4, "r²SCAN": -28.3, "PBEsol": -21.8, "LDA": -11.1, "HSE06": -27.6, "methods_agree_on_the_sign": "yes"}, "the non-polar orthorhombic (Pbcn) phase's energy over the polar phase's, in meV per formula unit": {"r²SCAN+rVV10": -42.7, "r²SCAN": -41.8, "PBEsol": -41.4, "LDA": -44.7, "HSE06": -44.4, "methods_agree_on_the_sign": "yes"}, "the polar phase's gap, in eV": {"r²SCAN+rVV10": -0.84, "r²SCAN": -0.83, "PBEsol": -0.75, "LDA": -0.74, "HSE06": -0.86, "methods_agree_on_the_sign": "yes"}, "the polar phase's last filled and first empty levels, in eV": {"HSE06": [0.1, -0.76]}}, "phases": {"polar orthorhombic (Pca2₁)": {"search": "PET-MAD relaxed 51 starts, of which 51 kept this phase, and r²SCAN+rVV10 refined 2.", "r²SCAN+rVV10": {"a_b_c_A": [5.234, 5.008, 5.047], "volume_per_cation_site_A3": 33.07, "by_element": {"In": {"coordination": 6.5, "bond_A": 2.191, "bader_charge_e": 2.03}, "Hf": {"coordination": 6.7, "bond_A": 2.13, "bader_charge_e": 2.73}, "Ta": {"coordination": 6.5, "bond_A": 2.041, "bader_charge_e": 3.04}, "O": {"coordination": 3.3, "bond_A": 2.12, "bader_charge_e": -1.34}}, "mean_anion_shifts_from_fluorite_A": {"tetragonal_along_a": 0.358, "polar_along_c": 0.283, "antipolar_along_c": 0.289}, "rms_shift_from_the_pure_phase_A": 0.08}, "r²SCAN": {"a_b_c_A": [5.256, 5.02, 5.063]}, "PBEsol": {"a_b_c_A": [5.235, 5.01, 5.048]}, "LDA": {"a_b_c_A": [5.185, 4.97, 5.003]}, "gap_eV": {"r²SCAN+rVV10": 4.14, "r²SCAN": 4.15, "PBEsol": 3.63, "LDA": 3.63, "HSE06": 5.28}}, "monoclinic (P2₁/c)": {"search": "PET-MAD relaxed 51 starts, of which 51 kept this phase, and r²SCAN+rVV10 refined 2.", "r²SCAN+rVV10": {"a_b_c_A": [5.252, 5.084, 5.178], "angles_deg": [90.0, 90.0, 99.0], "volume_per_cation_site_A3": 34.15, "by_element": {"In": {"coordination": 6.4, "bond_A": 2.181, "bader_charge_e": 2.03}, "Hf": {"coordination": 6.7, "bond_A": 2.125, "bader_charge_e": 2.72}, "Ta": {"coordination": 6.5, "bond_A": 2.04, "bader_charge_e": 3.04}, "O": {"coordination": 3.4, "bond_A": 2.118, "bader_charge_e": -1.34}}}, "r²SCAN": {"a_b_c_A": [5.297, 5.109, 5.172], "angles_deg": [90.0, 90.0, 99.1]}, "PBEsol": {"a_b_c_A": [5.272, 5.095, 5.17], "angles_deg": [90.0, 90.0, 99.3]}, "LDA": {"a_b_c_A": [5.207, 5.044, 5.139], "angles_deg": [90.0, 90.0, 99.2]}, "gap_eV": {"r²SCAN+rVV10": 3.9, "r²SCAN": 3.89, "PBEsol": 3.36, "LDA": 3.36, "HSE06": 5.01}, "last_filled_and_first_empty_levels'_shifts_from_the_polar_phase_eV": {"HSE06": [0.03, -0.24]}}, "antipolar orthorhombic (Pbca)": {"search": "PET-MAD relaxed 51 starts, of which 51 kept this phase, and r²SCAN+rVV10 refined 2.", "r²SCAN+rVV10": {"a_b_c_A": [5.211, 4.985, 5.048], "volume_per_cation_site_A3": 32.79, "by_element": {"In": {"coordination": 6.7, "bond_A": 2.199, "bader_charge_e": 2.04}, "Hf": {"coordination": 6.8, "bond_A": 2.133, "bader_charge_e": 2.73}, "Ta": {"coordination": 6.7, "bond_A": 2.047, "bader_charge_e": 3.04}, "O": {"coordination": 3.4, "bond_A": 2.123, "bader_charge_e": -1.34}}}, "r²SCAN": {"a_b_c_A": [5.222, 5.0, 5.063]}, "PBEsol": {"a_b_c_A": [5.213, 4.987, 5.048]}, "LDA": {"a_b_c_A": [5.171, 4.945, 5.003]}, "gap_eV": {"r²SCAN+rVV10": 4.09, "r²SCAN": 4.08, "PBEsol": 3.6, "LDA": 3.6, "HSE06": 5.2}, "last_filled_and_first_empty_levels'_shifts_from_the_polar_phase_eV": {"HSE06": [-0.01, -0.09]}}, "tetragonal (P4₂/nmc)": {"search": "PET-MAD relaxed 75 starts, of which 46 kept this phase, and r²SCAN+rVV10 refined 6.", "r²SCAN+rVV10": {"a_b_c_A": [5.231, 5.058, 5.056], "volume_per_cation_site_A3": 33.44, "by_element": {"In": {"coordination": 5.8, "bond_A": 2.165, "bader_charge_e": 2.02}, "Hf": {"coordination": 6.5, "bond_A": 2.127, "bader_charge_e": 2.74}, "Ta": {"coordination": 5.5, "bond_A": 1.989, "bader_charge_e": 3.02}, "O": {"coordination": 3.1, "bond_A": 2.111, "bader_charge_e": -1.34}}, "rms_shift_from_the_pure_phase_A": 0.27, "share_of_Hf_and_Zr_with_eight_bonds_of_those_that_vacancies_allow": 0.54}, "r²SCAN": {"a_b_c_A": [5.275, 5.074, 5.066]}, "PBEsol": {"a_b_c_A": [5.232, 5.06, 5.058]}, "LDA": {"a_b_c_A": [5.162, 5.017, 5.017]}, "gap_eV": {"r²SCAN+rVV10": 4.16, "r²SCAN": 4.17, "PBEsol": 3.62, "LDA": 3.55, "HSE06": 5.29}, "last_filled_and_first_empty_levels'_shifts_from_the_polar_phase_eV": {"HSE06": [0.0, 0.0]}}, "non-polar orthorhombic (Pbcn)": {"search": "PET-MAD relaxed 51 starts, of which 51 kept this phase, and r²SCAN+rVV10 refined 2.", "r²SCAN+rVV10": {"a_b_c_A": [5.726, 4.88, 5.202], "volume_per_cation_site_A3": 36.35, "by_element": {"In": {"coordination": 5.8, "bond_A": 2.148, "bader_charge_e": 2.04}, "Hf": {"coordination": 5.8, "bond_A": 2.079, "bader_charge_e": 2.74}, "Ta": {"coordination": 5.7, "bond_A": 1.983, "bader_charge_e": 3.05}, "O": {"coordination": 2.8, "bond_A": 2.07, "bader_charge_e": -1.34}}}, "r²SCAN": {"a_b_c_A": [5.752, 4.886, 5.219]}, "PBEsol": {"a_b_c_A": [5.732, 4.886, 5.2]}, "LDA": {"a_b_c_A": [5.66, 4.862, 5.148]}, "gap_eV": {"r²SCAN+rVV10": 4.47, "r²SCAN": 4.45, "PBEsol": 3.9, "LDA": 3.95, "HSE06": 5.61}, "last_filled_and_first_empty_levels'_shifts_from_the_polar_phase_eV": {"HSE06": [-0.31, 0.02]}}}, "r²SCAN+rVV10_structure_of_the_polar_phase": {"cell_A": [[10.468, 0.0, 0.0], [0.0, 10.016, 0.0], [0.0, 0.0, 10.094]], "fractional_positions": {"In": "0.0155 0.0051 0.0046; 0.4869 0.2462 0.2548; 0.5191 0.5036 0.5020; 0.7660 0.7490 0.0042", "Hf": "0.0182 0.0078 0.5000; 0.9866 0.2400 0.2509; 0.9868 0.2390 0.7525; 0.0141 0.5082 0.0001; 0.0152 0.5065 0.5002; 0.9825 0.7421 0.2518; 0.9807 0.7430 0.7505; 0.2360 0.0106 0.2479; 0.2328 0.0089 0.7510; 0.2660 0.2390 0.9984; 0.2685 0.2398 0.4994; 0.2321 0.5075 0.7520; 0.2662 0.7429 0.9982; 0.2650 0.7410 0.5003; 0.5164 0.0120 0.0010; 0.5150 0.0090 0.4959; 0.4829 0.2403 0.7487; 0.5154 0.5083 0.9980; 0.4843 0.7411 0.2496; 0.7341 0.0108 0.2485; 0.7351 0.0081 0.7523; 0.7650 0.2409 0.9981; 0.7662 0.2382 0.4973; 0.7659 0.7416 0.4971", "Ta": "0.2323 0.5097 0.2491; 0.4826 0.7411 0.7487; 0.7325 0.5094 0.2467; 0.7339 0.5096 0.7500", "O": "0.1344 0.1521 0.1289; 0.1188 0.1448 0.3755; 0.1331 0.1439 0.6247; 0.1226 0.1492 0.8724; 0.0667 0.4162 0.1879; 0.1863 0.4116 0.4220; 0.0662 0.4088 0.6790; 0.1836 0.4123 0.9322; 0.1386 0.6407 0.1279; 0.1145 0.6417 0.3746; 0.1342 0.6420 0.6245; 0.1144 0.6441 0.8760; 0.0709 0.9075 0.1913; 0.1868 0.9103 0.4340; 0.0683 0.9087 0.6794; 0.1901 0.9099 0.9285; 0.3795 0.1090 0.1238; 0.3672 0.0981 0.3781; 0.3828 0.1006 0.6263; 0.3696 0.1044 0.8741; 0.3110 0.3552 0.1803; 0.4341 0.3308 0.4430; 0.3161 0.3400 0.6823; 0.4338 0.3402 0.9315; 0.3825 0.6033 0.1244; 0.3550 0.6060 0.3674; 0.3898 0.6116 0.6273; 0.3657 0.6076 0.8724; 0.3203 0.8415 0.1752; 0.4356 0.8343 0.4314; 0.3188 0.8342 0.6867; 0.4390 0.8353 0.9221; 0.6367 0.1427 0.1208; 0.6227 0.1426 0.3761; 0.6328 0.1408 0.6255; 0.6151 0.1502 0.8744; 0.5746 0.4171 0.1777; 0.6920 0.4080 0.4162; 0.5745 0.4109 0.6939; 0.6889 0.4166 0.9260; 0.6351 0.6414 0.1252; 0.6207 0.6435 0.3707; 0.6385 0.6454 0.6320; 0.6074 0.6417 0.8666; 0.5666 0.9093 0.1798; 0.6832 0.9105 0.4330; 0.5620 0.8990 0.6814; 0.6804 0.9188 0.9279; 0.8810 0.1120 0.1259; 0.8698 0.1028 0.3749; 0.8848 0.1096 0.6241; 0.8611 0.1127 0.8699; 0.8162 0.3487 0.1849; 0.9370 0.3352 0.4353; 0.8138 0.3494 0.6839; 0.9373 0.3376 0.9358; 0.8810 0.5994 0.1289; 0.8633 0.5988 0.3725; 0.8786 0.6011 0.6244; 0.8635 0.5949 0.8686; 0.8191 0.8408 0.1943; 0.9372 0.8325 0.4369; 0.8156 0.8414 0.6767; 0.9340 0.8354 0.9235"}}, "notes_on_the_results": {"doubts": ["The cell that is listed as tetragonal is so only on average. It has distorted with the cell's own period, and only 54% of the Hf and Zr that could have eight bonds keep them. An undistorted tetragonal phase would lie higher."]}, "run_times": ["one phase's search with PET-MAD, and its r²SCAN+rVV10 relaxations in our DFT code, 20 runs (96 atoms): 134 to 886 s each on 8 vCPUs (AMD EPYC).", "tighter r²SCAN+rVV10 relaxations of the phases in our DFT code, 15 runs (96 atoms): 111 to 164 s each on 8 vCPUs (Intel Xeon).", "r²SCAN+rVV10 single points in our DFT code, with a search for lower electronic states and Bader charges (96 atoms): 767 s on 16 vCPUs (AMD EPYC).", "the phases, bands and saddle relaxed again in r²SCAN, in our DFT code, with steps from PET-MAD (96 atoms): 3,004 s on 8 vCPUs (Intel Xeon).", "tighter r²SCAN relaxations of the phases in our DFT code (96 atoms): 737 s on 8 vCPUs (Intel Xeon).", "r²SCAN single points in our DFT code, with a search for lower electronic states (96 atoms): 386 s on 16 vCPUs (AMD EPYC).", "the phases, bands and saddle relaxed again in PBEsol, in our DFT code, with steps from PET-MAD (96 atoms): 3,253 s on 8 vCPUs (Intel Xeon).", "tighter PBEsol relaxations of the phases in our DFT code (96 atoms): 612 s on 8 vCPUs (Intel Xeon).", "PBEsol single points in our DFT code, with a search for lower electronic states (96 atoms): 126 s on 16 vCPUs (AMD EPYC).", "the phases, bands and saddle relaxed again in LDA, in our DFT code, with steps from PET-MAD (96 atoms): 1,397 s on 8 vCPUs (AMD EPYC).", "tighter LDA relaxations of the phases in our DFT code (96 atoms): 531 s on 8 vCPUs (Intel Xeon).", "LDA single points in our DFT code, with a search for lower electronic states (96 atoms): 208 s on 16 vCPUs (Intel Xeon).", "HSE06 single points in our DFT code, with a search for lower electronic states (96 atoms): 3,128 s on 16 vCPUs (Intel Xeon).", "r²SCAN+rVV10 single points in our DFT code, with a search for lower electronic states, 2 runs (96 atoms): 118 to 123 s each on 16 vCPUs (AMD EPYC).", "HSE06 single points in our DFT code, with a search for lower electronic states (96 atoms): 82 s on one H100."]}